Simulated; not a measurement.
{"material": "amorphous SiO₂/largely crystalline HfO₂ with an oxide layer of 75% Lu and 25% Dy", "family": "dipole layers between amorphous silica and largely crystalline hafnia", "design": {"dopant": "Dy", "codopant": "Lu", "share": 75}, "added_cations_1e14_per_cm2": {"Dy": 1.81, "Lu": 5.44}, "method": "Learned potentials made this structure. NEP89 quenched the two films, and PET-MAD relaxed them, and then, with every mass set to 25 u, melted the middle of the stack at 5000 K, held it at 3200 K for 4.5 ps, cooled it to 1400 K in 9 ps and then to 100 K, and relaxed it. r²SCAN in our DFT code at 500 eV (PAW, Γ point, dipole correction) then relaxed it for up to 12 steps, towards 0.12 eV/Å. Atoms tagged 0 stayed where the potentials put them, and those tagged 2 moved as one body. The undoped stacks' and crystalline oxides' values were calculated beforehand in our DFT code, with the same PAW files. A threshold shift is the vacuum step of a blank, which is the same stack with a layer of HfO₂, less this stack's. The learned potential is poor for open 4f shells, so it melted Y in place of Dy, and only the DFT relaxation tells the two apart. There Dy is trivalent, with its 4f electrons held in the core, so their levels are left out of the gap.", "check_against_measurements": "This method missed its check: for six elements, differences between mean shifts were 0.32 V off, where 0.25 was allowed and predicting no change gives 0.44. That supports a large change's direction, and not its size. The other quantities are unchecked. Measured with Dy alone, in other stacks: about −0.25 V from a 1 nm cap, of which an unknown share reached the interface (Van Elshocht et al., Journal of Vacuum Science and Technology B 27, 209, 2009). No measured shift was compared for Lu.", "limits": "There is no silicon channel, gate metal or fixed charge, and the layer was put at the interface by hand. The potentials have no explicit long-range electrostatics. PET-MAD's energies favour large dipoles more than r²SCAN's do, so it probably exaggerates differences between layers. The slab's free faces can set its gap. The melt's height is fixed by an assumed volume for each oxide, which the added thickness mostly repeats.", "note": "This is one small glass. Its step scatters from glass to glass by 0.6 to 1.2 V, depending on the layer, so only the mean of many is a prediction. A state's shares are as our DFT code divides it among the atoms, and another division would give other shares.", "caution": "Some of these results are doubtful; see the notes after them.", "zero_of_the_shifts": "The blank only adds HfO₂ to HfO₂, which should shift nothing, yet its vacuum step lies 0.26 ± 0.05 V from that of the stack with no layer, for an unknown cause. So the zero of these shifts is unsure by about that much, and those from the blank were mostly more negative than the measured ones.", "threshold_shift_of_all_cells_V": {"mean": -0.384, "standard_error": 0.072, "cells": 127, "mean_from_the_stack_with_no_layer": -0.117}, "r2SCAN": {"vacuum_step_hafnia_less_silica_eV": -2.623, "slab_gap_eV": 3.558, "highest_filled_state_shares": {"O": 0.91, "Si": 0.04, "Hf": 0.0, "Lu": 0.05, "Dy": 0.0}, "lowest_empty_state_shares": {"O": 0.39, "Si": 0.0, "Hf": 0.61, "Lu": 0.0, "Dy": 0.0}, "threshold_shift_V": 0.62, "largest_force_left_eV_per_angstrom": 0.079, "dopants": {"Dy": {"effective_coordination_number": 5.78, "oxygen_bond_angstrom": 2.308, "share_of_its_oxygens_on_Si": 0.73, "share_of_its_oxygens_on_Hf": 0.45}, "Lu": {"effective_coordination_number": 5.55, "oxygen_bond_angstrom": 2.229, "share_of_its_oxygens_on_Si": 0.78, "share_of_its_oxygens_on_Hf": 0.3}}, "Si_O_Si_bridges": 35, "oxygens_on_one_Si": 27, "O_O_bonds": 0}, "structure_from_the_learned_potentials": {"cell_angstrom": [10.5, 10.5, 30.0], "elements": "O O Si O Si Si Si O O O O Si O O O O O O O Si O Si O Si O Si Si O O Si O Si O O O O O Si O O Si O Si Si O O Si O O O O Si Si O O O Si O Si O O O O O O O O Si O Si Si O Hf O O Hf O Hf O O Hf O Hf O O O O O Hf Hf O O Hf O O O O Hf O O Hf O O O O O O O Hf Hf O O O O Hf O Hf O Hf Hf O O Hf Hf Hf O O Hf O O Hf O Hf O O O O Hf O Hf O O O O O O Lu O O Lu O Lu Dy Lu O O O O Lu Lu O Dy O O", "tags": "01110001101101101001010101101101101111000100010111111011000110001001110122111111122221211221121121211211112212212122222112221121222221112211212111111111111111111111", "positions_angstrom": [[1.367, 3.552, 9.343], [1.735, 4.599, 11.779], [6.784, 4.998, 9.845], [2.792, 1.862, 16.16], [2.68, 0.043, 7.548], [1.785, 3.06, 7.846], [7.221, 2.867, 6.231], [2.412, 8.854, 14.129], [9.027, 8.928, 11.343], [1.906, 1.447, 7.78], [6.777, 9.869, 11.952], [2.316, 6.547, 16.338], [5.672, 4.278, 8.935], [0.821, 9.944, 12.211], [6.68, 7.403, 12.847], [3.459, 10.0, 8.894], [1.597, 4.189, 20.956], [0.466, 3.497, 6.921], [2.461, 7.602, 8.873], [3.145, 2.797, 17.543], [6.526, 1.433, 5.83], [7.644, 5.638, 15.993], [8.234, 2.994, 7.584], [7.862, 10.015, 10.784], [9.153, 5.465, 6.854], [5.773, 6.158, 12.426], [6.465, 10.257, 15.944], [6.089, 9.77, 7.064], [6.795, 1.342, 15.594], [0.992, 9.622, 13.79], [8.081, 5.749, 9.172], [0.207, 8.819, 11.189], [0.046, 2.549, 11.566], [5.876, 3.805, 6.444], [1.457, 0.51, 14.597], [0.704, 7.426, 11.762], [5.958, 6.004, 10.807], [1.472, 3.254, 10.978], [10.291, 7.312, 8.167], [7.688, 7.738, 7.642], [4.943, 3.433, 7.755], [6.237, 9.412, 14.6], [8.811, 6.591, 7.974], [9.366, 3.856, 6.701], [3.839, 0.305, 6.4], [3.814, 8.471, 11.007], [5.399, 0.698, 6.796], [2.74, 2.208, 11.218], [8.002, 2.66, 12.845], [5.231, 2.596, 12.24], [4.291, 6.591, 12.879], [1.832, 2.099, 14.834], [6.637, 3.406, 12.246], [5.242, 8.067, 8.854], [7.268, 3.783, 10.804], [3.483, 3.948, 19.107], [3.756, 8.474, 9.425], [8.5, 3.417, 5.312], [6.584, 8.789, 8.232], [3.984, 0.432, 12.972], [0.416, 2.85, 15.084], [1.533, 9.385, 7.251], [3.312, 3.668, 7.544], [7.314, 9.8, 9.28], [5.012, 10.243, 16.824], [0.505, 9.265, 9.644], [5.182, 1.82, 7.987], [9.234, 1.728, 12.045], [3.025, 7.997, 16.462], [3.724, 1.932, 12.505], [1.046, 8.33, 8.43], [8.582, 0.972, 10.781], [8.459, 9.622, 23.154], [4.961, 0.557, 24.681], [8.5, 6.871, 21.03], [1.572, 0.064, 19.102], [1.45, 9.42, 20.964], [5.008, 5.325, 18.404], [8.448, 9.461, 21.054], [4.967, 9.058, 20.946], [10.195, 3.036, 20.58], [10.207, 5.49, 22.872], [1.455, 4.37, 23.158], [3.209, 0.234, 22.869], [3.208, 5.481, 22.863], [6.41, 6.614, 19.342], [10.209, 0.239, 22.861], [8.369, 4.181, 21.019], [1.851, 5.344, 19.074], [6.709, 6.957, 24.254], [1.457, 0.556, 24.682], [1.672, 3.56, 17.659], [5.027, 0.062, 19.126], [1.454, 2.998, 24.632], [3.274, 1.499, 18.638], [6.708, 9.533, 19.078], [4.954, 2.999, 24.636], [8.308, 5.664, 19.428], [3.207, 2.955, 22.676], [6.776, 4.135, 18.933], [6.687, 2.767, 20.492], [8.456, 5.809, 24.688], [8.928, 2.223, 17.202], [3.273, 5.677, 17.343], [3.268, 9.407, 19.096], [1.916, 5.996, 14.902], [10.208, 8.212, 22.675], [6.708, 8.21, 22.671], [6.885, 8.195, 20.571], [10.209, 6.96, 24.26], [4.958, 5.808, 24.677], [3.694, 6.386, 19.721], [10.209, 2.963, 22.674], [10.199, 4.54, 19.156], [3.209, 6.954, 24.251], [3.208, 8.207, 22.667], [10.21, 1.706, 24.256], [6.71, 0.238, 22.864], [6.709, 1.704, 24.259], [3.32, 2.701, 20.634], [1.273, 1.733, 20.255], [8.46, 0.556, 24.682], [1.458, 9.621, 23.153], [3.209, 1.704, 24.26], [10.061, 8.274, 20.479], [5.015, 3.945, 21.068], [8.458, 8.251, 24.627], [3.067, 8.049, 20.58], [4.958, 8.249, 24.625], [8.46, 2.998, 24.63], [4.958, 4.366, 23.157], [6.709, 5.485, 22.866], [8.459, 4.373, 23.159], [9.122, 7.556, 18.822], [1.516, 10.151, 17.143], [1.239, 7.001, 20.149], [1.46, 8.25, 24.626], [4.96, 9.62, 23.153], [4.935, 1.391, 20.7], [2.986, 9.861, 15.924], [1.46, 5.808, 24.683], [6.429, 1.582, 18.668], [6.703, 2.959, 22.678], [10.209, 9.85, 19.024], [2.838, 2.673, 13.716], [8.148, 6.982, 15.234], [2.178, 6.312, 12.802], [7.903, 9.737, 16.633], [6.165, 5.472, 16.638], [8.071, 8.72, 13.566], [8.074, 4.129, 15.446], [8.772, 2.025, 14.911], [10.224, 4.063, 16.861], [4.869, 9.04, 12.689], [10.223, 8.879, 14.537], [8.679, 5.682, 17.297], [9.365, 0.742, 13.346], [0.915, 6.408, 17.285], [8.376, 0.432, 18.551], [6.664, 2.993, 16.986], [6.328, 4.76, 13.097], [9.577, 7.941, 16.706], [8.632, 1.811, 20.228], [4.612, 3.388, 17.123]]}, "structure_after_r2SCAN": {"cell_angstrom": [10.5, 10.5, 30.0], "elements": "O O Si O Si Si Si O O O O Si O O O O O O O Si O Si O Si O Si Si O O Si O Si O O O O O Si O O Si O Si Si O O Si O O O O Si Si O O O Si O Si O O O O O O O O Si O Si Si O Hf O O Hf O Hf O O Hf O Hf O O O O O Hf Hf O O Hf O O O O Hf O O Hf O O O O O O O Hf Hf O O O O Hf O Hf O Hf Hf O O Hf Hf Hf O O Hf O O Hf O Hf O O O O Hf O Hf O O O O O O Lu O O Lu O Lu Dy Lu O O O O Lu Lu O Dy O O", "tags": "01110001101101101001010101101101101111000100010111111011000110001001110122111111122221211221121121211211112212212122222112221121222221112211212111111111111111111111", "positions_angstrom": [[1.367, 3.552, 9.343], [1.87, 4.732, 11.681], [6.782, 5.024, 9.823], [3.041, 2.141, 16.009], [2.68, 0.043, 7.548], [1.785, 3.06, 7.846], [7.221, 2.867, 6.231], [2.663, 9.118, 13.934], [9.07, 9.095, 11.344], [1.906, 1.447, 7.78], [6.822, 10.099, 11.903], [2.609, 6.877, 16.132], [5.672, 4.278, 8.935], [0.934, 10.101, 12.098], [6.855, 7.608, 12.701], [3.459, 10.0, 8.894], [1.906, 4.547, 20.754], [0.466, 3.497, 6.921], [2.461, 7.602, 8.873], [3.432, 3.12, 17.341], [6.526, 1.433, 5.83], [7.949, 5.927, 15.793], [8.234, 2.994, 7.584], [7.903, 10.158, 10.733], [9.153, 5.465, 6.854], [5.959, 6.316, 12.409], [6.694, 10.568, 15.792], [6.089, 9.77, 7.064], [7.021, 1.642, 15.422], [1.218, 9.854, 13.669], [8.081, 5.749, 9.172], [0.238, 8.926, 11.194], [0.203, 2.621, 11.589], [5.876, 3.805, 6.444], [1.676, 0.781, 14.422], [0.696, 7.549, 11.812], [5.968, 6.029, 10.799], [1.6, 3.341, 10.958], [10.291, 7.312, 8.167], [7.688, 7.738, 7.642], [4.943, 3.433, 7.755], [6.357, 9.637, 14.528], [8.811, 6.591, 7.974], [9.366, 3.856, 6.701], [3.839, 0.305, 6.4], [3.777, 8.45, 11.024], [5.399, 0.698, 6.796], [2.912, 2.332, 11.174], [8.198, 2.821, 12.789], [5.406, 2.794, 12.236], [4.509, 6.746, 12.948], [2.059, 2.36, 14.7], [6.82, 3.571, 12.239], [5.242, 8.067, 8.854], [7.371, 3.85, 10.758], [3.799, 4.311, 18.909], [3.756, 8.474, 9.425], [8.5, 3.417, 5.312], [6.584, 8.789, 8.232], [4.16, 0.647, 13.025], [0.65, 3.106, 14.946], [1.533, 9.385, 7.251], [3.312, 3.668, 7.544], [7.314, 9.8, 9.28], [5.28, 10.589, 16.713], [0.505, 9.265, 9.644], [5.182, 1.82, 7.987], [9.348, 1.826, 11.961], [3.352, 8.316, 16.233], [3.916, 2.13, 12.462], [1.046, 8.33, 8.43], [8.676, 1.098, 10.687], [8.782, 9.98, 22.942], [5.284, 0.916, 24.469], [8.817, 7.215, 20.835], [1.883, 0.407, 18.889], [1.762, 9.784, 20.764], [5.31, 5.678, 18.202], [8.765, 9.816, 20.848], [5.289, 9.41, 20.747], [10.505, 3.386, 20.367], [10.529, 5.848, 22.66], [1.777, 4.729, 22.946], [3.532, 0.592, 22.657], [3.53, 5.839, 22.651], [6.72, 6.958, 19.142], [10.532, 0.597, 22.649], [8.684, 4.541, 20.822], [2.162, 5.711, 18.859], [7.032, 7.315, 24.042], [1.78, 0.914, 24.47], [1.976, 3.912, 17.468], [5.335, 0.41, 18.94], [1.777, 3.356, 24.42], [3.578, 1.858, 18.472], [7.021, 9.883, 18.876], [5.277, 3.358, 24.424], [8.613, 6.007, 19.23], [3.529, 3.314, 22.464], [7.092, 4.475, 18.73], [6.996, 3.117, 20.282], [8.779, 6.168, 24.476], [9.228, 2.513, 17.044], [3.586, 6.016, 17.128], [3.579, 9.762, 18.914], [2.137, 6.274, 14.741], [10.53, 8.571, 22.463], [7.031, 8.569, 22.459], [7.205, 8.542, 20.354], [10.531, 7.318, 24.048], [5.281, 6.166, 24.465], [3.998, 6.754, 19.499], [10.532, 3.321, 22.462], [10.496, 4.88, 18.946], [3.532, 7.313, 24.038], [3.531, 8.565, 22.455], [10.532, 2.064, 24.044], [7.033, 0.596, 22.652], [7.032, 2.062, 24.047], [3.63, 3.066, 20.42], [1.561, 2.091, 20.035], [8.782, 0.914, 24.47], [1.781, 9.979, 22.941], [3.531, 2.062, 24.048], [10.376, 8.624, 20.267], [5.335, 4.32, 20.859], [8.78, 8.61, 24.415], [3.375, 8.403, 20.372], [5.28, 8.607, 24.413], [8.783, 3.356, 24.417], [5.28, 4.724, 22.945], [7.032, 5.844, 22.654], [8.781, 4.731, 22.947], [9.407, 7.905, 18.637], [1.866, 10.451, 16.95], [1.553, 7.366, 19.952], [1.783, 8.608, 24.414], [5.282, 9.978, 22.941], [5.246, 1.759, 20.518], [3.302, 10.175, 15.686], [1.783, 6.167, 24.471], [6.733, 1.928, 18.482], [7.026, 3.317, 22.466], [10.52, 10.19, 18.812], [3.059, 2.968, 13.61], [8.422, 7.278, 15.038], [2.38, 6.513, 12.604], [8.168, 10.07, 16.414], [6.476, 5.77, 16.442], [8.211, 8.967, 13.498], [8.404, 4.41, 15.302], [9.062, 2.228, 14.799], [10.5, 4.367, 16.674], [4.953, 9.173, 12.645], [10.504, 9.137, 14.499], [8.992, 6.029, 17.091], [9.434, 0.821, 13.261], [1.232, 6.777, 17.122], [8.69, 0.771, 18.359], [6.935, 3.325, 16.785], [6.589, 4.945, 13.085], [9.873, 8.235, 16.507], [8.935, 2.17, 20.026], [4.89, 3.703, 16.912]]}, "notes_on_the_results": {"known_limit": "Where our DFT code holds a lanthanide's 4f shell in the core, it uses pslibrary's PAW files with an added f projector. That projector was set by agreement with VASP, so a repeat in VASP isn't wholly independent. "}, "run_times": ["melt and quench of 2 cells with the learned potential PET-MAD, 64 runs (164 atoms): 2,667 to 5,602 s each on 4 vCPUs (AMD EPYC, Intel Xeon).", "r²SCAN relaxation in our DFT code, 127 runs (164 atoms): 112 to 2,844 s each on 16 vCPUs (AMD EPYC, Intel Xeon).", "HSE06 single point in our DFT code, 4 runs (164 atoms): 563 to 2,771 s each on 16 vCPUs (AMD EPYC, Intel Xeon)."]}